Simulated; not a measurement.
{"material": "amorphous SiO₂/largely crystalline HfO₂ with an oxide layer of 75% Nb and 25% Al", "family": "dipole layers between amorphous silica and largely crystalline hafnia", "design": {"dopant": "Nb", "codopant": "Al", "share": 25}, "added_cations_1e14_per_cm2": {"Al": 1.81, "Nb": 5.44}, "method": "Learned potentials made this structure. NEP89 quenched the two films, and PET-MAD relaxed them, and then, with every mass set to 25 u, melted the middle of the stack at 5000 K, held it at 3200 K for 4.5 ps, cooled it to 1400 K in 9 ps and then to 100 K, and relaxed it. r²SCAN at 500 eV (PAW, Γ point, dipole correction) then relaxed it for up to 12 steps, towards 0.12 eV/Å. Atoms tagged 0 stayed where the potentials put them, and those tagged 2 moved as one body. The undoped stacks' and crystalline oxides' values were calculated beforehand in the DFT code, with the same PAW files. A threshold shift is the vacuum step of a blank, which is the same stack with a layer of HfO₂, less this stack's.", "check_against_measurements": "This method missed its check: for six elements, differences between mean shifts were 0.32 V off, where 0.25 was allowed and predicting no change gives 0.44. That supports a large change's direction, and not its size. The other quantities are unchecked. Measured with Al alone, in other stacks: +40 mV for each 10¹⁴/cm² (Suarez-Segovia et al., IEEE Electron Device Letters), and +0.12 V for 0.56 nm of its oxide (Zheng et al., IEEE Transactions on Electron Devices, 2022). No measured shift was compared for Nb.", "limits": "There is no silicon channel, gate metal or fixed charge, and the layer was put at the interface by hand. The potentials have no explicit long-range electrostatics. PET-MAD's energies favour large dipoles more than r²SCAN's do, so it probably exaggerates differences between layers. The slab's free faces can set its gap. The melt's height is fixed by an assumed volume for each oxide, which the added thickness mostly repeats.", "note": "This is one small glass. Its step scatters from glass to glass by 0.6 to 1.2 V, depending on the layer, so only the mean of many is a prediction. A state's shares are as the DFT code divides it among the atoms, and another division would give other shares.", "zero_of_the_shifts": "The blank only adds HfO₂ to HfO₂, which should shift nothing, yet its vacuum step lies 0.26 ± 0.05 V from that of the stack with no layer, for an unknown cause. So the zero of these shifts is unsure by about that much, and those from the blank were mostly more negative than the measured ones. This layer's mean shift is negative from the blank and positive from the stack with no layer, so the calculation doesn't show which way it moves a threshold.", "threshold_shift_of_all_cells_V": {"mean": -0.023, "standard_error": 0.067, "cells": 127, "mean_from_the_stack_with_no_layer": 0.238}, "r2SCAN": {"vacuum_step_hafnia_less_silica_eV": -1.377, "slab_gap_eV": 3.229, "highest_filled_state_shares": {"Si": 0.07, "O": 0.93, "Hf": 0.0, "Nb": 0.0, "Al": 0.0}, "lowest_empty_state_shares": {"Si": 0.01, "O": 0.31, "Hf": 0.02, "Nb": 0.65, "Al": 0.0}, "threshold_shift_V": -0.476, "largest_force_left_eV_per_angstrom": 0.097, "dopants": {"Al": {"effective_coordination_number": 4.65, "oxygen_bond_angstrom": 1.843, "share_of_its_oxygens_on_Si": 0.38, "share_of_its_oxygens_on_Hf": 0.38}, "Nb": {"effective_coordination_number": 4.33, "oxygen_bond_angstrom": 1.898, "share_of_its_oxygens_on_Si": 0.19, "share_of_its_oxygens_on_Hf": 0.65}}, "Si_O_Si_bridges": 43, "oxygens_on_one_Si": 9, "O_O_bonds": 0}, "structure_from_the_learned_potentials": {"cell_angstrom": [10.5, 10.5, 29.0], "elements": "Si Si Si O O O O O Si O O O O O O O O O Si O Si O O O Si O O O O O Si O Si O O Si Si O Si Si Si O O O Si O O O Si O O Si O Si Si O O O O O O O O Si O O O Si Si O Si Si Hf O O Hf Hf O Hf O O O O O O Hf O Hf O Hf Hf O O Hf Hf O O O O Hf O O Hf O O O O Hf Hf Hf O Hf O O O O O Hf O O O O O Hf O Hf Hf O Hf O O O Hf O Hf O O O O O Hf O O O O O Nb Nb Al O O O O O O O Nb O O O Nb O O O Nb O O Nb Al O", "tags": "10100011001001011011010010101011010110001111011001101101000110010101100012212221222112122222121212221112112111221111212111212122111122222121112111111111111111111111111111", "positions_angstrom": [[4.952, 8.674, 11.114], [5.356, 6.507, 5.656], [5.223, 2.464, 8.858], [4.18, 5.397, 5.496], [1.628, 4.806, 5.424], [1.114, 8.47, 7.59], [2.427, 5.249, 12.749], [5.845, 4.811, 12.772], [8.049, 5.33, 5.868], [6.78, 2.412, 8.321], [8.875, 3.517, 11.76], [6.089, 2.103, 5.804], [2.906, 4.525, 7.72], [5.964, 3.742, 15.278], [0.042, 10.028, 5.792], [7.452, 6.706, 13.737], [5.468, 7.438, 12.036], [6.75, 5.894, 5.063], [3.645, 5.29, 8.876], [5.588, 10.09, 11.623], [1.043, 8.726, 5.998], [5.4, 8.196, 9.601], [2.514, 9.02, 5.439], [9.442, 9.755, 8.124], [0.973, 2.068, 9.014], [4.476, 9.098, 7.343], [3.334, 8.892, 11.124], [7.927, 3.803, 6.377], [1.143, 9.594, 12.544], [8.487, 1.21, 6.574], [9.725, 4.029, 10.499], [2.412, 2.182, 9.474], [0.017, 8.71, 8.748], [8.579, 4.847, 15.614], [3.513, 2.834, 5.783], [0.945, 0.539, 13.244], [8.715, 2.093, 12.551], [0.571, 7.324, 5.338], [4.574, 1.642, 6.156], [4.758, 7.742, 8.177], [5.431, 3.544, 13.677], [10.094, 1.264, 12.687], [5.309, 1.84, 10.341], [5.562, 2.112, 12.931], [0.358, 5.767, 5.777], [10.198, 2.669, 9.748], [0.852, 9.331, 9.993], [5.62, 6.753, 7.239], [9.351, 6.058, 8.303], [0.51, 4.839, 10.995], [8.944, 4.934, 9.404], [4.083, 9.208, 5.762], [4.871, 4.121, 9.0], [1.807, 5.702, 11.343], [9.804, 0.37, 6.996], [9.704, 7.383, 9.148], [4.896, 7.964, 5.037], [0.142, 5.61, 7.398], [4.504, 1.344, 7.76], [7.622, 1.222, 11.726], [2.996, 5.388, 10.318], [0.369, 1.413, 7.7], [4.37, 0.25, 5.338], [5.944, 6.419, 13.213], [9.456, 5.36, 5.042], [1.36, 7.233, 11.424], [3.315, 7.041, 8.343], [1.724, 8.796, 11.274], [5.996, 1.169, 11.637], [8.207, 6.273, 7.189], [3.06, 4.377, 6.096], [7.349, 2.369, 6.785], [4.698, 7.388, 16.18], [9.855, 5.163, 23.906], [6.359, 7.97, 23.962], [8.196, 10.102, 19.912], [1.109, 9.121, 23.531], [9.857, 10.413, 23.908], [8.106, 3.871, 23.536], [1.35, 3.227, 14.761], [1.107, 7.651, 22.14], [1.106, 5.127, 21.948], [2.856, 5.164, 23.902], [10.181, 0.119, 17.808], [8.04, 6.246, 18.53], [2.857, 1.288, 22.432], [6.47, 1.484, 16.474], [8.109, 9.12, 23.535], [6.354, 2.721, 23.963], [6.356, 1.284, 22.437], [1.106, 3.871, 23.53], [8.105, 2.4, 22.149], [6.28, 3.763, 20.036], [2.858, 6.538, 22.432], [8.036, 4.822, 19.877], [4.615, 10.377, 21.95], [6.348, 8.901, 20.128], [2.858, 7.974, 23.958], [4.612, 5.128, 21.95], [4.607, 3.871, 23.533], [3.121, 2.554, 16.408], [2.841, 3.754, 19.718], [1.298, 9.916, 19.66], [8.108, 7.65, 22.146], [2.17, 0.322, 17.744], [9.587, 2.229, 16.435], [8.106, 5.124, 21.952], [1.379, 7.089, 16.703], [9.76, 7.514, 18.73], [2.99, 2.191, 18.45], [4.61, 7.652, 22.144], [9.855, 1.285, 22.435], [7.891, 3.483, 18.027], [0.911, 6.152, 14.942], [8.093, 8.701, 18.39], [6.283, 6.305, 20.282], [8.106, 10.375, 21.953], [6.303, 2.215, 18.664], [6.356, 5.161, 23.909], [9.838, 1.05, 20.283], [2.851, 6.148, 20.305], [0.859, 5.773, 18.132], [1.105, 10.377, 21.948], [9.539, 2.234, 18.631], [9.86, 7.973, 23.958], [4.59, 10.024, 19.848], [4.611, 9.121, 23.533], [1.105, 2.4, 22.141], [1.176, 4.944, 19.878], [3.863, 3.528, 14.202], [6.246, 1.007, 20.336], [9.91, 6.257, 20.336], [6.358, 6.535, 22.436], [4.608, 2.402, 22.143], [9.856, 6.536, 22.434], [6.358, 10.411, 23.911], [2.858, 10.414, 23.901], [4.681, 0.928, 18.259], [2.855, 2.724, 23.956], [5.183, 8.987, 17.88], [4.532, 5.072, 19.734], [2.859, 1.024, 20.2], [9.857, 2.723, 23.96], [4.92, 6.389, 18.142], [3.975, 0.664, 15.135], [0.791, 0.298, 14.896], [8.259, 7.416, 15.38], [0.738, 0.979, 16.656], [2.91, 2.023, 14.596], [7.92, 0.998, 18.529], [4.753, 3.616, 18.006], [0.99, 2.53, 18.072], [3.277, 5.34, 16.118], [9.934, 8.998, 20.133], [8.419, 9.06, 14.947], [2.272, 1.404, 13.095], [6.486, 7.561, 18.686], [9.842, 7.395, 16.578], [2.968, 8.971, 20.031], [9.813, 3.791, 19.877], [5.215, 0.076, 16.315], [6.802, 7.217, 16.596], [2.92, 8.162, 16.179], [8.167, 2.505, 14.037], [8.039, 3.21, 15.8], [4.886, 6.529, 14.422], [1.054, 8.368, 18.289], [2.112, 4.853, 14.54], [4.354, 3.862, 16.257], [5.591, 9.096, 15.342]]}, "structure_after_r2SCAN": {"cell_angstrom": [10.5, 10.5, 29.0], "elements": "Si Si Si O O O O O Si O O O O O O O O O Si O Si O O O Si O O O O O Si O Si O O Si Si O Si Si Si O O O Si O O O Si O O Si O Si Si O O O O O O O O Si O O O Si Si O Si Si Hf O O Hf Hf O Hf O O O O O O Hf O Hf O Hf Hf O O Hf Hf O O O O Hf O O Hf O O O O Hf Hf Hf O Hf O O O O O Hf O O O O O Hf O Hf Hf O Hf O O O Hf O Hf O O O O O Hf O O O O O Nb Nb Al O O O O O O O Nb O O O Nb O O O Nb O O Nb Al O", "tags": "10100011001001011011010010101011010110001111011001101101000110010101100012212221222112122222121212221112112111221111212111212122111122222121112111111111111111111111111111", "positions_angstrom": [[4.812, 8.645, 11.122], [5.356, 6.507, 5.656], [5.212, 2.476, 8.842], [4.18, 5.397, 5.496], [1.628, 4.806, 5.424], [1.114, 8.47, 7.59], [2.296, 5.291, 12.741], [5.493, 4.714, 12.754], [8.049, 5.33, 5.868], [6.78, 2.412, 8.321], [8.808, 3.491, 11.762], [6.089, 2.103, 5.804], [2.906, 4.525, 7.72], [5.614, 3.638, 15.266], [0.042, 10.028, 5.792], [7.124, 6.537, 13.751], [5.235, 7.379, 12.046], [6.75, 5.894, 5.063], [3.638, 5.291, 8.875], [5.45, 10.056, 11.631], [1.043, 8.726, 5.998], [5.338, 8.192, 9.629], [2.514, 9.02, 5.439], [9.442, 9.755, 8.124], [0.933, 2.076, 9.025], [4.476, 9.098, 7.343], [3.204, 8.893, 11.14], [7.927, 3.803, 6.377], [0.936, 9.462, 12.561], [8.487, 1.21, 6.574], [9.656, 3.986, 10.487], [2.363, 2.246, 9.484], [0.017, 8.71, 8.748], [8.198, 4.745, 15.672], [3.513, 2.834, 5.783], [0.682, 0.426, 13.207], [8.527, 2.077, 12.535], [0.571, 7.324, 5.338], [4.574, 1.642, 6.156], [4.758, 7.742, 8.177], [5.086, 3.45, 13.666], [9.83, 1.134, 12.652], [5.191, 1.83, 10.314], [5.289, 2.028, 12.93], [0.358, 5.767, 5.777], [10.124, 2.62, 9.749], [0.802, 9.378, 9.991], [5.62, 6.753, 7.239], [9.351, 6.058, 8.303], [0.471, 4.759, 10.961], [8.921, 4.923, 9.388], [4.083, 9.208, 5.762], [4.879, 4.134, 8.987], [1.738, 5.67, 11.288], [9.804, 0.37, 6.996], [9.707, 7.381, 9.144], [4.896, 7.964, 5.037], [0.142, 5.61, 7.398], [4.504, 1.344, 7.76], [7.415, 1.262, 11.696], [2.966, 5.368, 10.31], [0.369, 1.413, 7.7], [4.37, 0.25, 5.338], [5.617, 6.314, 13.206], [9.456, 5.36, 5.042], [1.247, 7.191, 11.302], [3.315, 7.041, 8.343], [1.602, 8.76, 11.271], [5.803, 1.143, 11.628], [8.207, 6.273, 7.189], [3.06, 4.377, 6.096], [7.349, 2.369, 6.785], [4.296, 7.273, 16.159], [9.421, 4.996, 23.882], [5.924, 7.803, 23.937], [7.78, 9.95, 19.887], [0.674, 8.954, 23.506], [9.423, 10.246, 23.883], [7.671, 3.703, 23.511], [0.995, 3.21, 14.59], [0.673, 7.484, 22.116], [0.671, 4.96, 21.924], [2.421, 4.996, 23.877], [9.71, -0.094, 17.739], [7.623, 6.112, 18.514], [2.423, 1.12, 22.407], [6.092, 1.378, 16.444], [7.674, 8.953, 23.51], [5.919, 2.553, 23.938], [5.922, 1.117, 22.413], [0.672, 3.704, 23.505], [7.67, 2.232, 22.124], [5.855, 3.623, 20.012], [2.423, 6.37, 22.407], [7.615, 4.678, 19.846], [4.181, 10.209, 21.925], [5.925, 8.748, 20.126], [2.423, 7.806, 23.933], [4.178, 4.96, 21.926], [4.173, 3.704, 23.508], [2.657, 2.457, 16.377], [2.413, 3.607, 19.672], [0.894, 9.753, 19.662], [7.673, 7.483, 22.121], [1.738, 0.166, 17.749], [9.201, 2.093, 16.433], [7.672, 4.957, 21.927], [0.979, 6.952, 16.693], [9.347, 7.38, 18.72], [2.56, 2.046, 18.413], [4.175, 7.484, 22.119], [9.42, 1.118, 22.41], [7.486, 3.348, 18.023], [0.574, 6.105, 14.867], [7.676, 8.563, 18.38], [5.855, 6.156, 20.258], [7.672, 10.208, 21.928], [5.881, 2.087, 18.644], [5.922, 4.994, 23.884], [9.427, 0.888, 20.248], [2.424, 5.993, 20.282], [0.462, 5.622, 18.112], [0.671, 10.209, 21.923], [9.12, 2.092, 18.625], [9.426, 7.805, 23.934], [4.174, 9.881, 19.812], [4.176, 8.954, 23.508], [0.67, 2.233, 22.116], [0.748, 4.786, 19.861], [3.525, 3.416, 14.211], [5.792, 0.865, 20.301], [9.485, 6.102, 20.308], [5.924, 6.367, 22.411], [4.173, 2.234, 22.118], [9.422, 6.369, 22.409], [5.923, 10.244, 23.886], [2.424, 10.246, 23.876], [4.258, 0.798, 18.209], [2.42, 2.556, 23.931], [4.791, 8.864, 17.867], [4.1, 4.937, 19.702], [2.437, 0.874, 20.17], [9.423, 2.555, 23.935], [4.498, 6.27, 18.131], [3.604, 0.607, 15.122], [0.516, 0.242, 14.86], [7.868, 7.275, 15.393], [0.296, 0.8, 16.661], [2.502, 1.941, 14.574], [7.499, 0.867, 18.528], [4.336, 3.486, 17.966], [0.563, 2.341, 18.065], [2.913, 5.233, 16.088], [9.512, 8.849, 20.122], [8.001, 8.918, 14.956], [1.987, 1.313, 13.035], [6.071, 7.42, 18.68], [9.448, 7.266, 16.577], [2.564, 8.817, 20.025], [9.397, 3.64, 19.864], [4.824, -0.027, 16.291], [6.386, 7.1, 16.59], [2.52, 8.04, 16.194], [7.929, 2.478, 14.007], [7.666, 3.101, 15.782], [4.54, 6.437, 14.396], [0.65, 8.217, 18.288], [1.796, 4.82, 14.471], [3.95, 3.723, 16.218], [5.161, 8.984, 15.321]]}, "run_times": ["melt and quench of 2 cells with the learned potential PET-MAD, 64 runs (170 atoms): 2,141 to 6,332 s each on 4 vCPUs (AMD EPYC, Intel Xeon).", "r²SCAN relaxation, 128 runs (170 atoms): 119 to 1,205 s each on 16 vCPUs (AMD EPYC, Intel Xeon).", "HSE06 single point, 4 runs (170 atoms): 407 to 812 s each on 16 vCPUs (AMD EPYC)."]}